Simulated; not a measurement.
{"formula": "Li2RhGa", "space_group": "F-43m", "property": "Bader charges", "method": {"name": "r²SCAN, with Bader's analysis of the density", "program": "our DFT code", "known_error": "In our tests on over 100 crystals, our DFT code's and VASP's mean charges of an element differed by 0.01 e in the median, and by about 0.3 e at most, in perchlorates, where our DFT code's match a calculation with all the electrons."}, "notes": ["A Bader charge is not an oxidation state: in a salt it's usually smaller, and in an alloy it also counts how the atoms share the space.", "Our own script averages the atoms' charges, and gives any maximum of the density on a bond between two like atoms of a non-metal or metalloid to those atoms.", "Electrons between the atoms, as in an electride, count as an atom's unless the density has a maximum there."], "structure": {"cell": {"a": 5.942}, "sites": [["Li", "4a", 0, 0, 0], ["Li", "4c", 0.25, 0.25, 0.25], ["Rh", "4b", 0.5, 0.5, 0.5], ["Ga", "4d", 0.75, 0.75, 0.75]], "relaxed_in": "r²SCAN", "starting_structure": "a measured one from the Crystallography Open Database"}, "values": {"mean_charges_e": {"Li": 0.84, "Rh": -1.45, "Ga": -0.23}, "mean_basin_volumes_Å3": {"Li": 3.2, "Rh": 26.8, "Ga": 19.2}}, "ground_state": {"method": "r²SCAN", "program": "our DFT code", "energy_above_hull_meV_per_atom": 0, "magnetic_order": "none"}, "run_times": {"this_property": ["Our DFT code, r²SCAN single point with Bader charges (4 atoms, 16×16×16 k-mesh): 10 s on 4 vCPUs (AMD EPYC)."]}}